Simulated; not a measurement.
{"formula": "ThSi", "space_group": "Pnma", "property": "relaxed structure and ground state", "method": {"name": "SCAN", "program": "VASP 6.6.1", "in_general": "The crystal is relaxed with density functional theory in VASP, a plane-wave PAW code, using SCAN, a meta-GGA functional, with spin. DFT starts from a learned potential's guess (PET-MAD or PET-OMat) where that lies near the starting structure, and from the starting structure too where the guess goes far. A few collinear magnetic orders are tried wherever a moment survives, and the relaxation keeps the starting symmetry unless such an order lowers it. All this is at 0 K, for perfectly ordered crystals, without zero-point energy, spin–orbit coupling, a Hubbard U or long-range dispersion forces. VASP gives the energies, forces and stresses, and our own optimiser moves the atoms and the cell, with the stress corrected for the finite cutoff."}, "notes": ["Thorium has no stable isotope, so this crystal is radioactive."], "values": {"volume_Å3_per_atom": 24.09, "density_g_per_cm3": 8.96, "formation_energy_eV_per_atom": -0.665, "band_gap_eV": 0.0, "magnetic_order": "none"}, "structure": {"cell": {"a": 7.967, "b": 4.105, "c": 5.894}, "sites": [["Th", "4c", 0.1805, 0.25, 0.1231], ["Si", "4c", 0.0381, 0.25, 0.6277]], "relaxed_in": "SCAN", "starting_structure": "a measured one from the Crystallography Open Database", "before_relaxation": {"space_group": "Pnma", "cell": {"a": 7.88, "b": 4.15, "c": 5.89}, "sites": [["Th", "4c", 0.18, 0.25, 0.13], ["Si", "4c", 0.03, 0.25, 0.61]]}}, "measured": ["Measured at an unlisted temperature: a = 7.880 Å, b = 4.150 Å and c = 5.890 Å (Jacobson et al., Journal of the American Chemical Society 78, 4850, 1956; COD 4124657). The relaxed volume is 0.1% larger. In the measured cell, the relaxed fractional coordinates put every atom within 0.13 Å of its measured place. One Si atom's 2 nearest Si in the measured crystal lie at a mean of 2.49 Å, and in the relaxed one the same atoms lie at a mean of 2.62 Å. Either the calculation or the measurement may be at fault, since published coordinates are often much less sure than the cell."], "notes_on_the_results": {"notes": ["Relaxed ThSi: space group Pnma, 8 atoms in the primitive cell, 24.09 Å³ per atom, 8.96 g/cm³", "Neighbours: Th has 7 Si at 3.04 to 3.21 Å and 6 Th (4 at 3.76 and 2 at 3.82 Å). Si has 2 Si at 2.62 Å (103° apart) and 7 Th at 3.04 to 3.21 Å.", "Formation energy: −0.665 eV per atom, from fcc Th (space group Fm-3m) and Si (space group Fd-3m).", "Magnetism: no moments. No lower state came from starting with parallel spins.", "Band gap (SCAN): none, so it is a metal. The density of states at the Fermi level, averaged over about 0.1 eV, is 0.57 per eV per atom."]}, "run_times": {"this_calculation": ["VASP, SCAN single point, 4 runs (8 atoms): from 63 s (120 k-points, light settings) to 3.8 min (120 k-points, spin-polarised, light settings) on 4 vCPUs (Intel Xeon), summing to 9.7 min.", "The learned potential PET-OMat, finite-difference Hessian to precondition DFT's relaxation (8 atoms): 9 s on 4 vCPUs (Intel Xeon).", "VASP, SCAN relaxation (8 atoms, 108 k-points, 4 steps): 2.2 min on 16 vCPUs (AMD EPYC).", "VASP, SCAN single point with band energies (8 atoms, 240 k-points, bands at 138 k-points): 4.8 min on 16 vCPUs (AMD EPYC).", "Together these used 2.5 vCPU-hours."]}}